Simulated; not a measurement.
{"formula": "Ba2Co12Si7", "space_group": "P-6", "property": "electric field gradients and quadrupole couplings", "method": {"name": "r²SCAN", "program": "dft", "known_error": "In our tests on 74 crystals, none a known magnet or with a U, 83 quadrupole couplings lay typically 10% from the measured ones, but small ones can be far off, and in four salts with nearly degenerate d orbitals Fe's Mössbauer splittings were mostly 1.6 to 3 times too large."}, "notes": ["The gradients are for atoms at rest. Vzz is the tensor's principal value of largest size. A coupling is the size of eQVzz/h, for the isotope's tabulated quadrupole moment Q (Stone, IAEA, INDC(NDS)-0833, 2021). A site's number counts its element's sites in the structure's order.", "The gradients are those of the magnetic state, whose order, uneven filling of the orbitals or slight distortion can give a site a gradient or an asymmetry that the structure's symmetry forbids. Where it makes a site's atoms differ, the largest is given. An NQR line leaves out the hyperfine field of that order, which would split it.", "The remaining notes are on the crystal's structure and ground state.", "r²SCAN puts the magnetic metals Cr, Fe and Co too low in energy beside many of their compounds, so one that has been made can seem unstable, most of all where that element is among its competing phases.", "r²SCAN can give a metal moments that are too large, or that the real one lacks, and can choose the wrong order."], "caution": "Some of these results are doubtful; see the notes after them.", "values": {"sites": {"Ba1": {"Vzz_1e21_V_per_m2": 11.7, "asymmetry": 0.0, "isotope": "137Ba", "quadrupole_coupling_size_MHz": 67.0, "highest_NQR_line_MHz": 33.5}, "Ba2": {"Vzz_1e21_V_per_m2": 5.64, "asymmetry": 0.0, "isotope": "137Ba", "quadrupole_coupling_size_MHz": 32.2, "highest_NQR_line_MHz": 16.1}, "Co1": {"Vzz_1e21_V_per_m2": 4.64, "asymmetry": 0.05, "Vzz_axis": "at right angles to c", "isotope": "59Co", "quadrupole_coupling_size_MHz": 47.1, "highest_NQR_line_MHz": 10.1}, "Co2": {"Vzz_1e21_V_per_m2": -2.16, "asymmetry": 0.16, "Vzz_axis": "at right angles to c", "isotope": "59Co", "quadrupole_coupling_size_MHz": 21.9, "highest_NQR_line_MHz": 4.69}, "Co3": {"Vzz_1e21_V_per_m2": 1.36, "asymmetry": 0.85, "Vzz_axis": "at right angles to c", "isotope": "59Co", "quadrupole_coupling_size_MHz": 13.8, "highest_NQR_line_MHz": 2.73}, "Co4": {"Vzz_1e21_V_per_m2": 2.39, "asymmetry": 0.91, "Vzz_axis": "at right angles to c", "isotope": "59Co", "quadrupole_coupling_size_MHz": 24.2, "highest_NQR_line_MHz": 4.73}, "Si1": {"Vzz_1e21_V_per_m2": 1.64, "asymmetry": 0.0}, "Si2": {"Vzz_1e21_V_per_m2": 2.28, "asymmetry": 0.75}, "Si3": {"Vzz_1e21_V_per_m2": -2.5, "asymmetry": 0.77}}}, "structure": {"cell": {"a": 9.294, "c": 3.785}, "sites": [["Ba", "1a", 0, 0, 0], ["Ba", "1d", "1/3", "2/3", 0.5], ["Co", "3j", 0.1074, 0.3874, 0], ["Co", "3j", 0.3974, 0.1914, 0], ["Co", "3k", 0.0367, 0.7518, 0.5], ["Co", "3k", 0.5746, 0.139, 0.5], ["Si", "1e", "2/3", "1/3", 0], ["Si", "3j", 0.0355, 0.6102, 0], ["Si", "3k", 0.2867, 0.0368, 0.5]], "relaxed_in": "r²SCAN", "starting_structure": "a guess, made by putting other elements into a known structure and scaling its cell"}, "ground_state": {"method": "r²SCAN", "program": "dft", "energy_above_hull_meV_per_atom": 207, "magnetic_order": "ferromagnetic"}, "notes_on_the_results": {"notes": ["By Löwdin's projections, Co1's d orbitals hold 7.93 electrons, and dxy + dx²−y² − (dxz + dyz)/2 − dz² is +0.08, with z along the axis of Vzz; Co2's d orbitals hold 8.03 electrons, and dxy + dx²−y² − (dxz + dyz)/2 − dz² is +0.02, with z along the axis of Vzz; Co4's d orbitals hold 7.88 electrons, and dxy + dx²−y² − (dxz + dyz)/2 − dz² is +0.02, with z along the axis of Vzz. These counts move charge from anions to cations, so they compare only between sites with like neighbours, and to about 0.03 electron. A positive imbalance makes Vzz more positive, but uneven p orbitals, which aren't counted, often outweigh it.", "At Ba1, Ba2, Si1, Si2 and Si3, a coarser mesh of k-points may change the gradient by up to a quarter, or by 0.04 × 10²¹ V/m² where it is small.", "Where the asymmetry is near 1, Vzz's sign and axis say little."]}, "run_times": {"this_property": ["r²SCAN single point with electric field gradients, 2 runs (21 atoms, spin-polarised): 98 s (351 k-points) and 3.4 min (833 k-points) on 16 vCPUs (AMD EPYC).", "r²SCAN single point (21 atoms, 378 k-points, spin-polarised): 4.7 min on 16 vCPUs (Intel Xeon).", "Together these used 2.6 vCPU-hours."]}}